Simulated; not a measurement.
{"formula": "FePd5", "space_group": "Cmmm", "property": "surface energy and work function", "of": {"face": "(1 1 0)", "termination": "half a plane of Fe, with Pd at 0.60 Å beneath it as cut"}, "method": {"name": "r²SCAN on a slab", "program": "dft", "known_error": "In our r²SCAN tests on four faces of Fe and Ni, work functions were 0.25 to 1.0 eV too low, and Fe's mean surface energy matched measurement; other magnets' are untested."}, "notes": ["The slab was started in the crystal's magnetic order, and no other was tried at the face.", "The surface stress is rough: in our test on one face of a metal, it went from 0.8 to 1.9 N/m with the mesh and the thickness.", "The moments are sizes, for each element's outermost atoms, however deep those lie. Each is within a sphere whose radius is about 0.4 of its atom's shortest bond, so a change in that bond at the face changes the value by that alone.", "The cut leaves half of one plane on each side, and a face that ends in a whole plane can have very different values.", "The cut breaks 33.6 Pd–Pd (2.70 to 2.81 Å) and 25.2 Fe–Pd (2.68 to 2.76 Å) bonds per nm², for the two new faces together.", "The slab is bare and stoichiometric. A learned potential (PET-OMat) chose its cut and starting positions, from which r²SCAN relaxed it. A reconstruction may have been missed, and no other thickness was tried.", "The remaining notes are on the crystal's structure and ground state.", "r²SCAN can give a metal moments that are too large, or that the real one lacks, and can choose the wrong order."], "values": {"surface_energy_J_per_m2": 1.95, "work_function_eV": 4.49, "tensile_surface_stress_averaged_over_directions_N_per_m": 1.4, "outer_atoms_move_out_from_slab_middle_A": {"Fe": -0.38}, "moment_within_spheres_of_topmost_atoms_μB": {"Fe": 3.54, "Pd": 0.32}, "their_moment_within_spheres_in_the_crystal_μB": {"Fe": 3.59, "Pd": 0.39}}, "structure": {"cell": {"a": 3.876, "b": 11.509, "c": 3.921}, "sites": [["Fe", "2a", 0, 0, 0], ["Pd", "2c", 0.5, 0, 0.5], ["Pd", "4i", 0, 0.3386, 0], ["Pd", "4j", 0, 0.1636, 0.5]], "relaxed_in": "r²SCAN", "starting_structure": "a calculated one from the Alexandria database", "slab": {"atoms": 36, "thickness_A": 11.0, "surface_cell": {"a": 6.07, "b": 7.84, "gamma": 90.0}}}, "ground_state": {"method": "r²SCAN", "program": "dft", "energy_above_hull_meV_per_atom": 0, "magnetic_order": "ferromagnetic"}, "notes_on_the_results": {"notes": ["Another cut of this face gives 1.9 J/m², as the mean of its two sides."]}, "run_times": {"this_property": ["The learned potential PET-OMat, first guess at the structure, which DFT may not use (6 atoms): 7 s on 4 vCPUs (Intel Xeon).", "The learned potential PET-OMat, screening and relaxations of candidate slabs, 4 runs (at most 96 atoms): from 17 s (1 face) to 96 s (13 faces) on 16 vCPUs, summing to 3.2 min.", "r²SCAN relaxation in a fixed cell (12 atoms, 100 k-points, spin-polarised, cell with vacuum, 4 steps): 28 s on 16 vCPUs (Intel Xeon).", "r²SCAN single point, 6 runs (spin-polarised): from 34 s (12 atoms, 196 k-points, cell with vacuum) to 95 s (36 atoms, 63 k-points, cell with vacuum) on 16 vCPUs (AMD EPYC), summing to 5.8 min.", "r²SCAN single point, 2 runs (6 atoms, spin-polarised): 60 s (3,332 k-points) and 73 s (2,352 k-points) on 4 vCPUs (Intel Xeon 6975P-C).", "r²SCAN relaxation in a fixed cell, 3 runs (spin-polarised, cell with vacuum, 4 steps): from 61 s (18 atoms, 60 k-points) to 1.8 min (36 atoms, 30 k-points) on 16 vCPUs (AMD EPYC), summing to 3.9 min.", "Together these used 3.7 vCPU-hours.", "These runs were for 4 cuts of its faces together."]}}